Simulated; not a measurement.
{"formula": "CrIrO4", "space_group": "Cmmm", "property": "band gap", "method": {"name": "HSE06, without phonons or spin–orbit coupling", "program": "dft", "known_error": "In our tests HSE06 left no gap in two magnets that are measured to have one of about 1 eV or more."}, "notes": ["The calculation keeps the crystal's symmetry, so it could miss a gap that needs orbitals or charges to order, or atoms to pair.", "Spin–orbit coupling, which is left out, can open a gap in a partly filled 4d or 5d shell.", "An atomic sphere holds only a third to three quarters of a 4d or 5d ion's spin.", "The remaining notes are on the crystal's structure and ground state.", "The magnetic orders were compared without spin–orbit coupling, which is strong on Ir, and can change which is lowest.", "r²SCAN+U can choose the wrong magnetic order, or give one to a crystal that really has none."], "caution": "Some of these results are doubtful; see the notes after them.", "structure": {"cell": {"a": 6.291, "b": 6.351, "c": 3.068}, "sites": [["Cr", "2a", 0, 0, 0], ["Ir", "2c", 0.5, 0, 0.5], ["O", "4h", 0.1936, 0, 0.5], ["O", "4i", 0, 0.3057, 0]], "relaxed_in": "r²SCAN+U (U = 1 eV on Cr)", "starting_structure": "a calculated one from the Materials Project"}, "values": {"band_gap_eV": 0.0, "sizes_of_the_largest_moments_within_atomic_spheres_μB": {"Cr": 2.29, "Ir": 0.74, "O": 0.18}}, "ground_state": {"method": "r²SCAN+U", "program": "dft", "energy_above_hull_meV_per_atom": 0, "band_gap_eV": 0.0, "band_gap_with_spin_orbit_eV": 0.0, "magnetic_order": "ferrimagnetic", "kind_of_order_is_decided_in_this_method": false}, "notes_on_the_results": {"notes": ["It isn't counted as a half-metal in HSE06: the minority spin has a gap of 3.06 eV, but the Fermi level lies at or beyond its lower edge.", "HSE06's run for the gap ends with other moments than the ground state's: the net moment per formula unit goes from 1.60 to 1.00 μB.", "The remaining notes are on the crystal's structure and ground state.", "The magnetic order is undecided, since the lowest states are too close to rank with confidence.", "The crystal comes out as a metal with its U, which suits insulators: a U favours moments, and an order of charges or orbitals that would open a gap can be missed."]}, "run_times": {"this_property": ["HSE06 single point with band energies, 2 runs (6 atoms, 216 k-points, bands at 6 k-points, spin-polarised): 15 to 18 s each on 16 vCPUs (AMD EPYC).", "PBEsol+U single point, 6 runs (6 atoms, 54 k-points, spin-polarised): 6 to 7 s each on 4 vCPUs (AMD EPYC), summing to 38 s.", "PBEsol+U search for the lowest filling of the orbitals (6 atoms, 54 k-points, spin-polarised, light settings): 4 s on 4 vCPUs (AMD EPYC).", "Together these used 12 vCPU-minutes."]}}